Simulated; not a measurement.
{"formula": "YInWO6", "space_group": "P4_2nm", "property": "band gap", "method": {"name": "HSE06, without phonons or spin–orbit coupling, but for the values that name the coupling", "program": "dft", "known_error": "In our tests on 25 oxides of early transition metals to which it gave 2 to 4 eV, HSE06 missed the measured gap, mostly an edge of absorption, by 0.4 eV on average, and was usually too wide."}, "notes": ["The change that spin–orbit coupling makes to the gap is from HSE06 made self-consistent with it."], "structure": {"cell": {"a": 4.895, "c": 9.72}, "sites": [["Y", "2a", 0, 0, 0], ["In", "2a", 0, 0, 0.3306], ["W", "2a", 0, 0, 0.6669], ["O", "4c", 0.1806, 0.1806, 0.514], ["O", "4c", 0.1905, 0.1905, 0.8077], ["O", "4c", 0.2213, 0.2213, 0.1706]], "relaxed_in": "r²SCAN", "starting_structure": "a calculated one from the Alexandria database"}, "values": {"band_gap_eV": 3.87, "gap_type": "direct", "valence_top_at": "Γ", "conduction_bottom_at": "Γ", "least_direct_gap_eV": 3.87, "band_gap_with_spin_orbit_eV": 3.84, "least_direct_gap_with_spin_orbit_eV": 3.84}, "ground_state": {"method": "r²SCAN", "program": "dft", "energy_above_hull_meV_per_atom": 68, "band_gap_eV": 2.84, "band_gap_with_spin_orbit_eV": 2.81, "magnetic_order": "none"}, "run_times": {"this_property": ["HSE06 single point with band energies, 2 runs (18 atoms): 11 s (18 k-points, bands at 1 k-point) and 35 s (75 k-points, bands at 6 k-points) on 16 vCPUs (AMD EPYC).", "HSE06+SOC single point with band energies (18 atoms, 18 k-points, bands at 1 k-point): 73 s on 16 vCPUs (AMD EPYC).", "Together these used 32 vCPU-minutes."]}}